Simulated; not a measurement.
{"formula": "Sr3CoNb2O9", "space_group": "C2/m", "property": "surface energy and band edges", "of": {"face": "(2 0 1)", "terminations": ["Sr2O2 (out of Sr3O3), with CoNb2O6 at 2.00 Å beneath it as cut", "SrO (out of Sr3O3), with CoNb2O6 at 2.00 Å beneath it as cut"]}, "method": {"name": "r²SCAN+U (U = 2.3 eV on Co) on a slab", "program": "dft", "known_error": "Magnets with a gap are untested, and on ten faces of other crystals ionisation energies were on average 0.8 eV too low in r²SCAN and 0.4 eV off in HSE06, and up to 1.7 and 1.1 too low. No slab in those tests had a U."}, "notes": ["The slab was started in the crystal's magnetic order, and no other was tried at the face.", "The moments are sizes, for each element's outermost atoms, however deep those lie. Each is within a sphere whose radius is about 0.4 of its atom's shortest bond, so a change in that bond at the face changes the value by that alone.", "The cut shares one plane's atoms unevenly between the two sides, and a face that ends in a whole plane can have very different values.", "The cut breaks 33.1 Sr–O (2.80 to 2.89 Å), 4.1 Co–O (2.05 Å) and 2.1 Nb–O (2.06 Å) bonds per nm², for the two new faces together.", "The slab's two sides differ, so its energy and stress are their means, and any pair of numbers is in the order of the terminations.", "The slab is bare and stoichiometric. A learned potential (PET-OMat) chose its cut and starting positions, from which r²SCAN+U relaxed it, with its middle held. A reconstruction may have been missed.", "The remaining notes are on the crystal's structure and ground state.", "In our tests on oxides, the gap in r²SCAN with a U missed measured ones by 0.5 eV on average, and was about as often too wide as too narrow.", "r²SCAN+U can choose the wrong magnetic order, or give one to a crystal that really has none.", "With a U, an order of the d orbitals can distort a crystal far more than it really does."], "caution": "Some of these results are doubtful; see the notes after them.", "values": {"mean_surface_energy_J_per_m2": 1.08, "ionisation_energy_eV": [3.36, 3.84], "electron_affinity_eV": [1.03, 1.51], "mean_tensile_surface_stress_averaged_over_directions_N_per_m": 1.0, "outer_atoms_move_out_from_slab_middle_A": [{"Sr": -0.37, "O": -0.07}, {"O": 0.09, "Sr": -0.36}], "moment_within_spheres_of_topmost_atoms_μB": [{"Co": 2.53}, {"Co": 2.53}], "their_moment_within_spheres_in_the_crystal_μB": [{"Co": 2.61}, {"Co": 2.61}]}, "structure": {"cell": {"a": 9.822, "b": 5.665, "c": 6.966, "beta": 90.09}, "sites": [["Sr", "2a", 0, 0, 0], ["Sr", "4i", 0.3358, 0, 0.3347], ["Co", "2c", 0, 0, 0.5], ["Nb", "4i", 0.3326, 0, 0.8207], ["O", "2b", 0, 0.5, 0], ["O", "4e", 0.25, 0.25, 0], ["O", "4i", 0.1679, 0, 0.6758], ["O", "8j", 0.0854, 0.2553, 0.328]], "relaxed_in": "r²SCAN+U (U = 2.3 eV on Co)", "starting_structure": "a calculated one from the Alexandria database", "slab": {"atoms": 150, "thickness_A": 20.1, "surface_cell": {"a": 8.99, "b": 11.33, "gamma": 71.6}}}, "ground_state": {"method": "r²SCAN+U", "program": "dft", "energy_above_hull_meV_per_atom": 0, "magnetic_order": "antiferromagnetic"}, "notes_on_the_results": {"notes": ["Relaxed in a learned potential, the crystal itself gains a little by distorting, which may have lowered this surface energy by up to 0.09 J/m².", "A calculation of the band edges in HSE06 failed.", "In the slab's middle, the orbitals that have a U started from the crystal's own filling. Near its faces they went on from a thinner slab's, which had started from that too. The free atoms were slightly shaken. Some or all of the outer Co ions ended in another filling than the crystal's. The outer ions' other fillings weren't searched, and one may lie lower.", "Another cut of this face gives 1.2 J/m², as the mean of its two sides.", "The remaining notes are on the crystal's structure and ground state.", "The crystal's structure is within 0.1 Å of space group P-3m1.", "The crystal's relaxation began in space group P-3m1 with 15 atoms in the primitive cell, and didn't keep that symmetry."]}, "run_times": {"this_property": ["The learned potential PET-OMat, first guess at the structure, which DFT may not use (30 atoms): 11 s on 4 vCPUs (AMD EPYC).", "The learned potential PET-OMat, screening and relaxations of candidate slabs, 6 runs: from 7 s (at most 96 atoms) to 9.8 min (at most 96 atoms, 8 faces) on 16 vCPUs (AMD EPYC), summing to 27 min.", "r²SCAN+U relaxation in a fixed cell, 8 runs (spin-polarised): from 1.8 min (30 atoms, 60 k-points, 7 steps) to 20 min (90 atoms, 4 k-points, cell with vacuum, 9 steps) on 16 vCPUs, summing to 72 min.", "r²SCAN+U single point, 16 runs (spin-polarised): from 13 s (30 atoms, 36 k-points) to 51 min (90 atoms, 80 k-points, cell with vacuum) on 16 vCPUs, summing to 1.8 h.", "r²SCAN+U single point with band energies, 4 runs (spin-polarised): from 7 s (30 atoms, 18 k-points, bands at 1 k-point) to 18 min (150 atoms, 6 k-points, bands at 17 k-points, cell with vacuum) on 16 vCPUs, summing to 48 min.", "HSE06 single point with band energies (30 atoms, 18 k-points, bands at 4 k-points, spin-polarised): 2.7 min on 16 vCPUs (Intel Xeon).", "HSE06 single point, with its SCF unconverged (90 atoms, 4 k-points, spin-polarised, cell with vacuum): 15 min on 32 vCPUs (AMD EPYC).", "HSE06 single point, unfinished, 2 runs (90 atoms, 4 k-points, spin-polarised, cell with vacuum): 13 h each on 32 vCPUs (Intel Xeon).", "r²SCAN+U single point, with its SCF unconverged (90 atoms, 12 k-points, spin-polarised, cell with vacuum): 76 min on 16 vCPUs (Intel Xeon).", "r²SCAN+U single point, unfinished (90 atoms, 12 k-points, spin-polarised, cell with vacuum): 20 h on 32 vCPUs (Intel Xeon).", "Together these used 1538 vCPU-hours.", "These runs were for 5 cuts of its faces together."]}}